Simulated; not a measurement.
{"formula": "CdGa2SeS3", "space_group": "P1", "property": "refractive index and optical absorption", "method": {"name": "r²SCAN by independent particles, moved to HSE06's gap, without excitons, local fields, phonons or spin–orbit coupling", "program": "dft", "known_error": "In our tests on 54 crystals with direct gaps over 1.2 eV, it missed the refractive index measured below the gap by 3% on average, while Abbe numbers were about a quarter too high, and absorption near the edge was often only half the measured."}, "notes": ["The onsets share the error of HSE06's gap. In our tests on 150 semiconductors to which it gave 1 to 4 eV, HSE06 missed the measured gap by 0.3 eV on average, and was up to about 1 eV too narrow in ionic ones.", "The remaining notes are on the crystal's structure and ground state.", "The gap in r²SCAN is typically 20 to 30% too narrow, by our tests."], "structure": {"cell": {"a": 5.618, "b": 5.691, "c": 6.484, "alpha": 114.97, "beta": 115.03, "gamma": 90.74}, "sites": [["Cd", "1a", 0, 0, 0], ["Ga", "1a", 0.2384, 0.7434, 0.4906], ["Ga", "1a", 0.4916, 0.5056, 0.9968], ["Se", "1a", 0.5932, 0.1367, 0.7113], ["S", "1a", 0.1325, 0.6037, 0.7305], ["S", "1a", 0.3908, 0.4102, 0.2638], ["S", "1a", 0.8625, 0.8572, 0.2643]], "relaxed_in": "r²SCAN", "starting_structure": "a calculated one from the Open Quantum Materials Database"}, "values": {"refractive_index_at_long_wavelengths": 2.37, "electronic_permittivity": 5.61, "refractive_index_at_589_nm": 2.5, "refractive_index_at_589_nm_by_polarisation": {"at 47° from c": 2.48, "at 42° from a": 2.49, "at 43° from b": 2.51}, "birefringence_at_long_wavelengths": 0.026, "birefringence_at_589_nm": 0.029, "abbe_number": 14, "onset_of_direct_absorption_at_1_per_μm_eV": 3.07, "onset_above_band_gap_eV": 0.08, "onset_of_direct_absorption_at_10_per_μm_eV": 3.95, "direct_absorption_at_589_nm_per_μm": 0, "efficiency_of_an_ideal_solar_cell_0.5_μm_thick_by_direct_absorption_percent": 3.9}, "ground_state": {"method": "r²SCAN", "program": "dft", "energy_above_hull_meV_per_atom": 3, "magnetic_order": "none"}, "notes_on_the_results": {"notes": ["Every transition is moved up by 0.53 eV, which makes the least direct gap 3.00 eV, as in HSE06. That is also its band gap.", "The transition across r²SCAN's least direct gap, at Γ, is allowed: its Kane energy 2|p|²/m is 3.19 eV, as a mean over polarisations. Another strong transition lies only 0.09 eV higher, and isn't counted.", "Some polarisation reaches 1 per μm at 3.01 eV, and at 3.11 eV all of them do, a spread of 0.09 eV. The first polarisation lies at 29° from c and the last at 60° from a, 87° apart.", "Up to 10 eV, the mean ε₂, smoothed by 0.1 eV, has a peak of 9.1 at 6.7 eV.", "Sunlight (AM1.5G) offers 1.9 mA/cm² above the band gap of 3.00 eV, of which a film 500 nm thick on a mirror, with no reflection at its front, absorbs 1.6. With only the radiative loss of a perfect absorber with that gap, a film's efficiency would be 3.9%."]}, "run_times": {"this_property": ["HSE06 single point with band energies (7 atoms, 4×4×4 k-mesh, bands at 2 k-points): 29 s on 16 vCPUs (Intel Xeon).", "r²SCAN single point with independent-particle optics (7 atoms, 120 k-points, 60-point k-mesh for the optics, 72 bands, k·p interpolation between the k-points): 52 s on 4 vCPUs (Intel Xeon).", "r²SCAN single point with independent-particle optics (7 atoms, 120 k-points, 1 k-point for the optics, 13 empty bands): 32 s on 4 vCPUs (Intel Xeon).", "Together these used 13 vCPU-minutes."]}}